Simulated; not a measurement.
{"formula": "RaHgO2", "space_group": "R-3m", "property": "electric field gradients and quadrupole couplings", "method": {"name": "r²SCAN+rVV10", "program": "dft", "known_error": "These runs use's own PAW data, which differ from the ground state's."}, "notes": ["The gradients are for atoms at rest. Vzz is the tensor's principal value of largest size. A coupling is the size of eQVzz/h, for the isotope's tabulated quadrupole moment Q (Stone, IAEA, INDC(NDS)-0833, 2021).", "Spin–orbit coupling is left out, which can move the gradients at and beside Hg. In our tests it moved some heavy elements' by next to nothing, and Bi's in Bi₂Se₃ by over half.", "We haven't compared a gradient at Ra and Hg with measurement, so the known error doesn't cover it.", "The remaining notes are on the crystal's structure and ground state.", "Nearly all the compounds of Ra from which the hull is built are copies of like elements' compounds, so a missing competing phase is likelier than usual.", "The gap in r²SCAN+rVV10 is typically 20 to 30% too narrow, by our tests."], "structure": {"cell": {"a": 4.225, "c": 19.575}, "sites": [["Ra", "3a", 0, 0, 0], ["Hg", "3b", 0, 0, 0.5], ["O", "6c", 0, 0, 0.3998]], "relaxed_in": "r²SCAN+rVV10", "starting_structure": "a guess, made by putting other elements into another crystal's structure, with its cell estimated from like compounds, by learned potentials and a fit to DFT's volumes"}, "values": {"sites": {"Ra": {"Vzz_1e21_V_per_m2": 23.8, "asymmetry": 0.0}, "Hg": {"Vzz_1e21_V_per_m2": -78.6, "asymmetry": 0.0, "Vzz_axis": "along c (towards a neighbouring O)", "isotope": "201Hg", "quadrupole_coupling_size_MHz": 736, "highest_NQR_line_MHz": 368}, "O": {"Vzz_1e21_V_per_m2": 13.5, "asymmetry": 0.0, "isotope": "17O", "quadrupole_coupling_size_MHz": 8.33, "highest_NQR_line_MHz": 2.5}}}, "ground_state": {"method": "r²SCAN+rVV10", "program": "dft", "energy_above_hull_meV_per_atom": 0, "magnetic_order": "none"}, "run_times": {"this_property": ["r²SCAN+rVV10 single point with electric field gradients (4 atoms, 392 k-points): 11 s on 4 vCPUs (Intel Xeon)."]}}